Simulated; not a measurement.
{"formula": "C9H10BrNO4S", "space_group": "P-1", "property": "band gap", "method": {"name": "HSE06, without phonons or spin–orbit coupling, but for the values that name the coupling", "program": "dft", "known_error": "In our tests on crystals of molecules or rare-gas atoms, HSE06's gap was 2 to 4.6 eV narrower than our G₀W₀'s and 3.8 narrower than one measured band gap, though 0.3 above one edge of absorption."}, "notes": ["Coordinates of k are in the reciprocal axes of the conventional cell."], "structure": {"cell": {"a": 5.954, "b": 6.741, "c": 13.806, "alpha": 85.89, "beta": 80.3, "gamma": 84.91}, "sites": [["C", "2i", 0.0281, 0.1711, 0.1416], ["C", "2i", 0.0599, 0.8433, 0.2208], ["C", "2i", 0.137, 0.0336, 0.2014], ["C", "2i", 0.1226, 0.2125, 0.8194], ["C", "2i", 0.158, 0.8848, 0.8957], ["C", "2i", 0.1853, 0.3301, 0.5612], ["C", "2i", 0.2344, 0.0745, 0.8781], ["C", "2i", 0.299, 0.2287, 0.4702], ["C", "2i", 0.3707, 0.7844, 0.6511], ["H", "2i", 0.0846, 0.3201, 0.1268], ["H", "2i", 0.0824, 0.8566, 0.4353], ["H", "2i", 0.1792, 0.3614, 0.8044], ["H", "2i", 0.1927, 0.4905, 0.5462], ["H", "2i", 0.2773, 0.0755, 0.2343], ["H", "2i", 0.1939, 0.7546, 0.6519], ["H", "2i", 0.2885, 0.2862, 0.6192], ["H", "2i", 0.3791, 0.1144, 0.9086], ["H", "2i", 0.3895, 0.9437, 0.6515], ["H", "2i", 0.436, 0.7064, 0.7138], ["O", "2i", 0.1396, 0.4765, 0.2856], ["O", "2i", 0.2173, 0.1013, 0.4324], ["O", "2i", 0.4173, 0.7247, 0.3002], ["O", "2i", 0.5026, 0.2955, 0.438], ["N", "2i", 0.0509, 0.7211, 0.4137], ["S", "2i", 0.1861, 0.6754, 0.3038], ["Br", "2i", 0.3178, 0.6913, 0.9711]], "relaxed_in": "r²SCAN+rVV10", "starting_structure": "a measured one from the Crystallography Open Database"}, "values": {"band_gap_eV": 4.73, "gap_type": "indirect", "valence_top_at": "zone-boundary point k = (0.5, 0, 0.5)", "conduction_bottom_at": "zone-boundary point k = (0.5, 0.5, 0.5)", "least_direct_gap_eV": 4.81, "least_direct_gap_at": "zone-boundary point k = (0.5, 0, 0.5)", "band_gap_with_spin_orbit_eV": 4.73}, "ground_state": {"method": "r²SCAN+rVV10", "program": "dft", "energy_above_hull_meV_per_atom": 276, "band_gap_eV": 3.89, "magnetic_order": "none"}, "notes_on_the_results": {"notes": ["Spin–orbit coupling doesn't change the gap in r²SCAN on this structure, and so is taken not to change HSE06's.", "The remaining notes are on the crystal's structure and ground state.", "Its volume ends 6% smaller than in the measured structure from which it began. The calculation leaves out thermal and zero-point expansion."]}, "run_times": {"this_property": ["HSE06 single point with band energies (52 atoms, 16 k-points, bands at 5 k-points): 38 s on 32 vCPUs (Intel Xeon).", "r²SCAN single point, 2 runs (52 atoms): 10 s (24 k-points) and 17 s (80 k-points) on 16 vCPUs (AMD EPYC).", "r²SCAN single point with band energies, 2 runs (52 atoms, 24 k-points): 28 s (bands at 52 k-points) and 58 s (bands at 87 k-points) on 16 vCPUs (Intel Xeon).", "r²SCAN+SOC single point with band energies (52 atoms, 24 k-points, with a search for the band edges over many further k-points): 41 s on 16 vCPUs (Intel Xeon).", "Together these used 61 vCPU-minutes.", "Of these, the runs added for a study of the band edges with spin–orbit coupling (methods run: r²SCAN, r²SCAN+SOC) used 41 vCPU-minutes.", "A calculation may also rest on runs that weren't added for it."]}}